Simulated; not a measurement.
{"formula": "HI", "space_group": "C2/c", "property": "lattice thermal conductivity", "of": {"temperature_K": 600}, "method": {"name": "the phonons' Boltzmann equation with three-phonon, four-phonon and isotope scattering, and wave-like tunnelling between branches, on forces from r²SCAN+rVV10", "program": "The DFT code, phono3py 4.13 and FourPhonon 1.3, with our own scripts for the force constants", "known_error": "In our tests near 300 K, some in PBEsol, crystals that were too anharmonic for this method or had imaginary modes came out at 0.3 to 4 times the measured value."}, "notes": ["An element's sites are numbered in the order in which the structure lists them.", "Wavevectors q are in the reciprocal axes of the conventional cell.", "The values leave out spin–orbit coupling.", "The remaining notes are on the crystal's structure and ground state.", "In a crystal of molecules, the gap in r²SCAN+rVV10 was typically 35 to 45% narrower than by G₀W₀ in our tests.", "With spin–orbit coupling a gap in r²SCAN+rVV10 is usually too narrow, so it needn't be nearer the real one than the gap without."], "caution": "Some of these results are doubtful; see the notes after them.", "structure": {"cell": {"a": 11.668, "b": 11.6, "c": 8.788, "beta": 131.62}, "sites": [["H", "8f", 0.0831, 0.1479, 0.4852], ["H", "8f", 0.1471, 0.4103, 0.4982], ["I", "8f", 0.0202, 0.2466, 0.0197], ["I", "8f", 0.2529, 0.0116, 0.9987]], "relaxed_in": "r²SCAN+rVV10", "starting_structure": "a measured one, of the deuterated compound, from the Crystallography Open Database"}, "values": {"conductivity_W_per_m_K": null}, "ground_state": {"method": "r²SCAN+rVV10", "program": "dft", "energy_above_hull_meV_per_atom": 12, "magnetic_order": "none"}, "notes_on_the_results": {"notes": ["The conductivity isn't settled, since in displacements as large as thermal motion's at 600 K the cubic forces are 41.5% of the harmonic ones, and we trust force constants of the lattice at rest only up to 30%. The fitted force constants give no imaginary phonon.", "Its phonons' widths are on average 66.3% of their frequencies, counting none as over 100%, where we trust this perturbation theory only up to 8%. Without four-phonon scattering, whose calculated rates are unsure once they are so high, the mean width would be 12.2%. Much of the heat would pass by tunnelling between modes, which this method overestimates in a crystal of weakly bound layers, chains or molecules. The solution itself came to 1.35 W/(m K), as a mean over directions. That and the figures below may be far off, and count as no values. In our tests, crystals that were too anharmonic mostly came out at 0.4 to 0.9 times their measured conductivities, but CuI at 4 times. The force constants were fitted to the forces in 86 randomly displaced supercells, with Born charges found by perturbation theory with r²SCAN.", "By direction, the solution came to 1.99 W/(m K) along a, 1.97 along b and 0.88 along c, and its principal values are 0.08, 1.97 and 1.99. The lowest lies 1° from the normal to a and b. The lowest isn't settled, since much of it is tunnelling between modes, which this method overestimates across weakly bound layers or chains. The middle principal value, 1.97, may be too high, since 96% of it is tunnelling between modes, which this method overestimates across weakly bound chains or molecules.", "The heat capacity is 1.26 MJ/(m³ K). In displacements as large as classical thermal motion's, the cubic forces are 42% of the harmonic ones. The strongest bonds set that figure, which says little of a loosely held atom. Over all the modes, most of which carry little heat, the phonons' widths are on average 66.3% of their frequencies, and would be 12.2% without four-phonon scattering. Four-phonon collisions make 50% of the scattering of those that carry the heat.", "Half of the heat is carried by phonons below 20 cm⁻¹, and nine tenths below 42, in a spectrum that reaches 2068 and whose widest gap runs from 462 to 1991. Half is carried by free paths of over 1.4 nm, in modes that hold 1.5% of the heat capacity. Half is carried by phonons that are faster than 1.1 km/s, and half by those that live longer than 1.1 ps. These medians follow whichever modes still carry the heat, so more scattering can raise them.", "By frequency, 14% of the heat is carried below 10 cm⁻¹, and from there, in steps of 5 cm⁻¹, the shares are 19, 16, 11, 11, 8, 7, 8 and 3%, with 3% above 50. By branch, counted from the lowest at each wavevector, the first 6 carry 25, 21, 24, 3, 2 and 2%, and the other 42 together 23%.", "These are the 8 modes with the largest shares of the heat on this mesh of 490 wavevectors, each with its number of equivalent wavevectors, its frequency, speed and lifetime, and their joint share: branch 3 at q = (0, 0, 1/7), ×2, 12 cm⁻¹, 1.7 km/s, 6.9 ps, 2.5%; branch 3 at q = (0, 1/7, 1/7), ×4, 15 cm⁻¹, 1.7 km/s, 3.5 ps, 2.1%; branch 3 at q = (1/5, 1/7, −2/35), ×4, 16 cm⁻¹, 2.1 km/s, 2.2 ps, 1.8%; branch 3 at q = (0, 1/7, 0), ×2, 7 cm⁻¹, 1.7 km/s, 9.3 ps, 1.8%; branch 1 at q = (1/5, 1/7, −2/35), ×4, 6 cm⁻¹, 1.1 km/s, 6.8 ps, 1.6%; branch 3 at q = (1/5, 0, −1/5), ×2, 14 cm⁻¹, 1.7 km/s, 4.0 ps, 1.5%; branch 3 at q = (1/5, 0, −2/35), ×2, 10 cm⁻¹, 1.7 km/s, 4.7 ps, 1.5%; branch 3 at q = (1/5, 1/7, −1/5), ×4, 18 cm⁻¹, 2.0 km/s, 1.7 ps, 1.4%. The modes nearest Γ also stand for the longer waves that the mesh misses, so their shares, and those of the lowest frequencies, depend on the mesh. The four-phonon rates are sampled at random, so the lifetime and share of a mode that is scattered mostly that way can be far off.", "It would be 15% higher without four-phonon scattering, the same with one isotope of each element, and the same by relaxation times, which treat every collision as resisting the flow. Tunnelling between modes gives 95% of it, or 1.3 W/(m K), which is left out of the shares of the heat above. In grains of 100 nm, whose walls scatter every phonon, it is 1.35 W/(m K), or 100% as much. That includes 1.3 W/(m K) of tunnelling, which was calculated again with the walls' scattering added to the modes' widths. Of the heat in those grains, tunnelling aside, half is carried below 21 cm⁻¹ and nine tenths below 42, and the lowest three branches carry 69%. Tunnelling isn't calculated again for the mean values without four-phonon scattering and with one isotope of each element, but is held at 1.3 W/(m K).", "By the fitted force constants, the lowest optical mode at Γ is 29 cm⁻¹, with 99% of its kinetic energy on I (55% on I1 and 45% on I2); and the lowest mode of the waves that double the cell, at q = (1/2, 1/2, 1/2), is 19 cm⁻¹, with 99% of its kinetic energy on I (50% on I1 and 49% on I2). Under 40 cm⁻¹ the fit can be off by tens of cm⁻¹, and can hide a weak instability. A mode can be low because its atoms are heavy, so these shares needn't show which atom is held most loosely.", "At 600 K its phonons are strongly damped. Heat then also shifts their frequencies, which is left out, and can change the value by a third or more. The widths and the four-phonon share may be too high, and the conductivity too low, since the crystal has stiff bonds, with phonons up to 2068 cm⁻¹, and where such bonds swing, as in a molecular ion, this method can overstate four-phonon scattering. Hydrogen's zero-point motion is large, and its effect on the force constants is left out. In our test, r²SCAN gave LiH 1.5 times its measured conductivity, and NaH 3 times a pressed pellet's.", "A separate calculation of its harmonic spectrum, by frozen waves, found no imaginary mode at its own wavevectors."]}, "run_times": {"this_property": ["Drawing of randomly displaced supercells: 2 s on 4 vCPUs (AMD EPYC).", "r²SCAN+rVV10 single point, 86 runs: from 6 s (48 atoms, 4 k-points) to 40 s (80 atoms, 4 k-points) on 16 vCPUs, summing to 24 min.", "r²SCAN+rVV10 single point, 4 runs (64 atoms, 1 k-point): 24 s each on 4 vCPUs (Intel Xeon), summing to 96 s.", "r²SCAN DFPT permittivity and Born charges with their ground state (16 atoms, 3×3×3 k-mesh, further k-points of its own for the field's response): 70 s on 16 vCPUs (Intel Xeon).", "phono3py and FourPhonon, phonon Boltzmann transport with three-phonon scattering and randomly sampled four-phonon processes, after a fit of force constants to given forces (16 atoms, 490 three-phonon q-points): 7.1 min on 16 vCPUs (AMD EPYC).", "Together these used 8.6 vCPU-hours."]}}